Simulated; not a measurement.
{"formula": "CsBaAs", "space_group": "Pnma", "property": "orbital make-up of the electronic states", "method": {"name": "r²SCAN+rVV10, with Löwdin's projections of the states", "program": "our DFT code", "known_error": "In our tests on 61 crystals, our DFT code and VASP agreed within 0.05 eV on a centre and 1 point on a share nine times in ten, but another choice of orbitals often changes a share by 10 to 60% of itself, and typically moves a centre by 0.1 eV, or by 0.3 for an early metal's d and 0.7 for a metal's p."}, "notes": ["Our DFT code projects the states on free atoms' orbitals, made orthogonal by Löwdin's method, and our own script averages over energy, so counts and shares are approximate.", "A shell's centre is the mean energy of the middle 80% of its filled states, over all its element's atoms, and its marks are the means around their 10% and 90% points. Its count includes its share of the bonds, so a formally empty shell has one too.", "Energies are from the valence-band top, and states are counted down to −17 eV. A shell may have gaps between its marks, so its centre is a mean and needn't be a level. Weight in a distant band can pull a mark far out, and the centre too.", "The shares of the highest filled and the lowest empty state are means over any states that are degenerate with them. Those within 0.3 eV can differ, since a flatter band nearby can outweigh that state.", "The empty d shell of Ba is projected on for the shares, and not for the counts.", "The empty d shell of Cs isn't projected on, so the other atoms' shares take in part of that weight.", "The d shell of Ba is wide enough to take in part of the neighbours' states, so its weight in the filled states can be too high.", "These states are calculated without spin–orbit coupling, which would split Ba 5p and Cs 5p.", "The remaining notes are on the crystal's structure and ground state.", "The gap in r²SCAN+rVV10 is typically 20 to 30% too narrow, by our tests."], "caution": "Some of these results are doubtful; see the notes after them.", "structure": {"cell": {"a": 9.326, "b": 5.536, "c": 9.364}, "sites": [["Cs", "4c", 0.0109, 0.25, 0.1673], ["Ba", "4c", 0.1533, 0.25, 0.585], ["As", "4c", 0.303, 0.25, 0.8993]], "relaxed_in": "r²SCAN+rVV10", "starting_structure": "a calculated one from the Open Quantum Materials Database"}, "values": {"filled_shells": {"Cs 5p": {"electrons_per_atom": 6.0, "centre_eV": -9.61, "lower_mark_eV": -9.9, "upper_mark_eV": -9.3}, "Ba 5p": {"electrons_per_atom": 6.0, "centre_eV": -13.2, "lower_mark_eV": -13.4, "upper_mark_eV": -12.8}, "As 4s": {"electrons_per_atom": 1.8, "centre_eV": -8.51, "lower_mark_eV": -9.7, "upper_mark_eV": -8.4}, "As 4p": {"electrons_per_atom": 4.9, "centre_eV": -0.61, "lower_mark_eV": -1.1, "upper_mark_eV": -0.2}}, "shares_within_0.3_eV_of_the_valence_band_top_percent": {"As 4p": 79, "Ba 5d": 12, "the rest": 9}, "shares_within_0.3_eV_of_the_conduction_band_bottom_percent": {"Ba 5d": 48, "As 4p": 4, "As 4s": 4, "the rest": 44}, "shares_of_the_highest_filled_state_percent": {"As 4p": 86, "Ba 5d": 9, "the rest": 5}, "shares_of_the_lowest_empty_state_percent": {"Ba 5d": 50, "As 4p": 2, "As 4s": 2, "the rest": 46}}, "ground_state": {"method": "r²SCAN+rVV10", "program": "our DFT code", "energy_above_hull_meV_per_atom": 0, "magnetic_order": "none"}, "notes_on_the_results": {"notes": ["The highest energy at which Cs 5p holds most of the states is −9.40 eV, and the next band begins 0.55 eV above that. The highest energy at which Ba 5p holds most of the states is −13.00 eV, and the next band begins 3.00 eV above that.", "The rest of the states lies in shells that aren't named, such as most elements' outer s, or in no orbital, as between the atoms. At the conduction-band bottom it is so large that the named shells are a poor description. Most metals' empty p shells aren't projected on, so their neighbours' counts and shares take in part of that weight."]}, "run_times": {"this_property": ["Our DFT code, r²SCAN+rVV10 single point with density of states, 2 runs (12 atoms, 45 k-points, 360-point k-mesh for the density of states): 46 to 55 s each on 16 vCPUs (Intel Xeon).", "Of these, the runs added for the analysis of the shells (methods run: r²SCAN+rVV10) used 12 vCPU-minutes.", "Of these, the runs added for the analysis of the band edges (methods run: r²SCAN+rVV10) used 15 vCPU-minutes.", "A calculation may also rest on runs that weren't added for it."]}}